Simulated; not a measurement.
{"material": "TiZn₂ on AlSb(001)", "family": "metallic compounds on III–V and II–VI semiconductors", "design": {"semiconductor": "AlSb", "face": "(001)", "contact": "TiZn2"}, "name": "TiZn₂ on AlSb(001)", "semiconductor": "AlSb", "semiconductor_face": "(001)", "contact": "TiZn2", "contact_structure": "relaxed from COD 1527930", "contact_space_group": "P6_3/mmc", "spin": "none, so any magnetic order is left out", "terminating_element": null, "segregated_element": null, "method": "Periodic cells of alternating semiconductor and contact, each with two interfaces and its own orientation of the contact, which takes the strain. The learned potential PET-MAD chose each cell's endings and arrangement. Our DFT code then relaxed all but the semiconductor's middle in r²SCAN (PAW, 480 eV). A barrier joins r²SCAN's Fermi level to the bulk's HSE06 band edges through the electrostatic potential in that middle, with spin–orbit coupling in the valence edge. It and the interface energy are means of the cell's two interfaces. The interface energy is against the bulk semiconductor and the strained contact, whose strain energy is the learned potential's, at the chemical potentials given, which are in the middle of any range that is left free, and against the pure element for any added atoms. That with no reservoir has each cell at the potentials that favour it least, of those that the two crystals allow. A relaxation has settled once its forces are under 0.12 eV/Å and the next step promises under 0.03 eV, or once they are under 0.35 eV/Å and two steps have gained under 0.03 eV.", "check_against_measurements": {"summary": "This method failed its comparison with measurements on such contacts. Against 47 published barriers of cleanly laid contacts on III–V crystals, nearly all pure metals and two on an antimony-covered face, it was 0.30 eV off (root mean square), and 0.19 eV too low on average. The difference between two contacts on one crystal was 0.22 eV off, which is worse than the 0.17 eV of predicting none, though the difference between two semiconductors under one metal did beat that. These compounds, the ordered alloys and interface energies are unchecked. So these values are this method's, and aren't known to be a real contact's.", "properties": {}}, "notes": ["with one cell, the barrier is that of the arrangement found, and another search could give a different one", "every interface is clean and at 0 K; the search lets the outer 3 to 4 Å of each crystal mix, which for a reactive metal can take up most or all of the contact, as that may be only 11 Å thick", "the search is short and can miss the lowest arrangement, and the barriers have no image lowering or band bending", "the k-mesh is shifted to leave out the zone's centre, so states at a band's very edge aren't sampled; a negative barrier means that the Fermi level lies in the band, and its size is rough", "VASP supplied the band edges' small steps from the k-mesh to the true extrema, and the spin–orbit shift"], "electron_barrier_eV": 0.86, "hole_barrier_eV": 0.71, "hse06_band_gap_eV": 1.57, "interface_energy_J_per_m2": 0.78, "interface_energy_with_no_reservoir_J_per_m2": 0.86, "values_are": "means over the cells", "cells_without_a_result": 0, "barrier_standard_error_eV": 0.14, "barrier_standard_error_is": "from the 0.14 eV by which such a contact's cells usually scatter", "chemical_potentials_against_the_elements_eV": {"Al": -0.27, "Sb": -0.27, "Ti": -0.33, "Zn": -0.17}, "cells": [{"contact_face": "(0001)", "contact_strains_percent": [4.7, 0.8], "area_angstrom2": 114.6, "formula": "Al47Sb49Ti48Zn100", "electron_barrier_eV": 0.86, "hole_barrier_eV": 0.71, "interface_energy_J_per_m2": 0.78, "rough_electron_barriers_at_the_semiconductors_upper_and_lower_faces_from_the_field_in_its_middle_eV": [0.98, 0.74], "k_mesh": [4, 2, 1], "largest_force_eV_per_angstrom": 0.071, "relaxation_settled": true, "thickest_mixed_layer_angstrom": 0.4, "contact_atoms": 148, "contact_atoms_over_3.6_angstrom_from_the_semiconductors": 111, "structure_from_the_learned_potential": {"lattice_angstrom": [[-8.74, 0.0, 0.0], [-4.37, -13.11, 0.0], [3.882, 4.624, 44.243]], "species": ["Zn", "Zn", "Zn", "Zn", "Zn", "Zn", "Zn", "Zn", "Zn", "Zn", "Zn", "Zn", "Zn", "Zn", "Zn", "Ti", "Ti", "Ti", "Ti", "Ti", "Zn", "Zn", "Al", "Zn", "Zn", "Zn", "Sb", "Ti", "Ti", "Ti", "Sb", "Sb", "Sb", "Sb", "Sb", "Sb", "Al", "Al", "Al", "Al", "Al", "Al", "Sb", "Sb", "Sb", "Sb", "Sb", "Sb", "Al", "Al", "Al", "Al", "Al", "Al", "Sb", "Sb", "Sb", "Sb", "Sb", "Sb", "Al", "Al", "Al", "Al", "Al", "Al", "Sb", "Sb", "Sb", "Sb", "Sb", "Sb", "Al", "Al", "Al", "Al", "Al", "Al", "Sb", "Sb", "Sb", "Sb", "Sb", "Sb", "Al", "Al", "Al", "Al", "Al", "Al", "Sb", "Sb", "Sb", "Sb", "Sb", "Sb", "Al", "Al", "Al", "Al", "Al", "Al", "Sb", "Sb", "Sb", "Sb", "Sb", "Sb", "Al", "Al", "Al", "Al", "Al", "Al", "Sb", "Sb", "Sb", "Sb", "Sb", "Sb", "Al", "Al", "Al", "Al", "Zn", "Zn", "Zn", "Zn", "Zn", "Zn", "Zn", "Zn", "Zn", "Zn", "Zn", "Zn", "Zn", "Zn", "Zn", "Ti", "Ti", "Ti", "Ti", "Ti", "Zn", "Zn", "Zn", "Zn", "Zn", "Ti", "Ti", "Ti", "Ti", "Ti", "Zn", "Zn", "Zn", "Zn", "Zn", "Zn", "Zn", "Zn", "Zn", "Zn", "Zn", "Zn", "Zn", "Zn", "Zn", "Ti", "Ti", "Ti", "Ti", "Ti", "Zn", "Zn", "Zn", "Zn", "Zn", "Ti", "Ti", "Ti", "Ti", "Ti", "Zn", "Zn", "Zn", "Zn", "Zn", "Zn", "Zn", "Zn", "Zn", "Zn", "Zn", "Zn", "Zn", "Zn", "Zn", "Ti", "Ti", "Ti", "Ti", "Ti", "Zn", "Zn", "Zn", "Zn", "Zn", "Ti", "Ti", "Ti", "Ti", "Ti", "Zn", "Zn", "Zn", "Zn", "Zn", "Zn", "Zn", "Zn", "Zn", "Zn", "Zn", "Zn", "Zn", "Zn", "Zn", "Ti", "Ti", "Ti", "Ti", "Ti", "Zn", "Zn", "Zn", "Zn", "Zn", "Ti", "Ti", "Ti", "Ti", "Ti"], "cartesian_positions_angstrom": [[-3.929, -6.772, -14.248], [-6.059, -10.727, -14.168], [-12.63, -12.043, -14.167], [-6.076, -5.51, -14.148], [-3.921, -4.23, -14.128], [-8.317, -1.66, -14.096], [-8.304, -6.886, -14.07], [-3.926, -1.531, -14.064], [-8.274, -12.103, -14.037], [-6.027, -0.246, -14.019], [-8.288, -9.396, -14.012], [-3.906, -9.461, -14.043], [-8.278, -4.154, -14.016], [-10.426, -8.153, -13.995], [-1.681, -2.914, -13.977], [-1.722, -0.271, -12.75], [-6.085, -8.127, -12.709], [-10.461, -5.447, -12.668], [-6.07, -2.944, -12.637], [-10.559, -10.804, -12.366], [-7.535, -0.608, -12.026], [-7.626, -5.638, -11.976], [-3.191, -7.731, -11.94], [-4.718, -5.501, -11.965], [-3.264, -2.854, -11.928], [-7.787, -10.749, -11.864], [-4.755, -11.004, -11.755], [-4.528, -0.242, -11.627], [-9.025, -8.167, -11.592], [-9.003, -3.006, -11.517], [-2.087, -0.767, -10.123], [-6.559, -3.976, -10.111], [-6.641, -8.644, -10.095], [-2.175, -4.682, -10.089], [-10.87, -12.56, -9.9], [-10.973, -9.221, -9.893], [-4.245, -0.093, -8.561], [-8.737, -4.267, -8.534], [-4.37, -4.36, -8.533], [-4.404, -13.102, -8.49], [-8.761, -8.687, -8.455], [-4.476, -8.781, -8.459], [-8.738, -6.481, -6.975], [-8.72, -2.156, -6.926], [-4.384, -6.553, -6.988], [-4.371, -2.207, -6.951], [-8.696, -10.96, -7.015], [-4.411, -10.941, -6.926], [-6.555, -10.925, -5.408], [-6.555, -6.555, -5.408], [-10.925, -10.925, -5.408], [-2.185, -6.555, -5.408], [-2.185, -2.185, -5.408], [-6.555, -2.185, -5.408], [-6.555, -8.74, -3.863], [-6.555, -4.37, -3.863], [-10.925, -8.74, -3.863], [-2.185, -4.37, -3.863], [-6.555, -13.11, -3.863], [-10.925, -13.11, -3.863], [0.0, 0.0, -2.318], [-4.37, -8.74, -2.318], [-4.37, 0.0, -2.318], [-8.74, -8.74, -2.318], [-8.74, -4.37, -2.318], [-4.37, -4.37, -2.318], [-4.37, -10.925, -0.772], [-4.37, -6.555, -0.772], [-8.74, -10.925, -0.772], [-8.74, -6.555, -0.772], [-8.74, -2.185, -0.772], [-4.37, -2.185, -0.772], [-6.555, -2.185, 0.772], [-10.925, -10.925, 0.772], [-2.185, -2.185, 0.772], [-6.555, -10.925, 0.772], [-6.555, -6.555, 0.772], [-10.925, -6.555, 0.772], [-10.925, -13.11, 2.318], [-10.925, -8.74, 2.318], [-6.555, -13.11, 2.318], [-6.555, -8.74, 2.318], [-6.555, -4.37, 2.318], [-2.185, -4.37, 2.318], [-4.37, -4.37, 3.863], [-4.37, 0.0, 3.863], [-8.74, -4.37, 3.863], [0.0, 0.0, 3.863], [-4.37, -8.74, 3.863], [-8.74, -8.74, 3.863], [-4.37, -2.185, 5.408], [-8.74, -10.925, 5.408], [-8.74, -2.185, 5.408], [-4.37, -10.925, 5.408], [-4.37, -6.555, 5.408], [-8.74, -6.555, 5.408], [-2.188, -6.549, 6.951], [-2.187, -2.165, 6.946], [-6.555, -6.615, 6.942], [-6.558, -2.21, 6.946], [-10.928, -10.936, 6.952], [-6.555, -10.869, 6.941], [-6.564, -4.432, 8.465], [-6.563, -13.054, 8.464], [-6.564, -0.026, 8.496], [-2.193, -4.35, 8.495], [-10.924, -8.743, 8.498], [-6.545, -8.743, 8.583], [-8.731, -13.079, 10.016], [-4.4, -4.42, 10.017], [-8.732, -4.412, 10.017], [-4.401, -13.072, 10.019], [-8.773, -8.745, 10.093], [-4.325, -8.744, 10.111], [-8.756, -2.179, 11.497], [-4.378, -2.202, 11.495], [-8.894, -10.952, 11.634], [-8.899, -6.539, 11.634], [-4.24, -10.948, 11.681], [-4.247, -6.54, 11.679], [-6.575, -1.26, 13.016], [-2.208, -3.138, 13.023], [-6.604, -6.249, 13.06], [-6.6, -11.249, 13.063], [-10.95, -11.419, 13.962], [-2.207, -6.089, 13.985], [-8.813, -7.436, 14.34], [-8.821, -10.067, 14.342], [-8.78, -2.179, 14.345], [-4.41, -2.213, 14.346], [-4.397, -10.012, 14.335], [-4.401, -7.487, 14.336], [-6.567, -8.754, 14.392], [-8.785, -4.851, 14.417], [-6.559, -3.608, 14.429], [-2.19, -0.784, 14.427], [-4.392, -4.769, 14.428], [-8.786, -12.649, 14.425], [-4.395, -12.73, 14.435], [-2.212, -3.496, 15.688], [-6.581, -0.899, 15.687], [-10.939, -8.749, 15.732], [-6.584, -11.384, 15.797], [-6.584, -6.124, 15.799], [-12.302, -11.333, 16.264], [-3.571, -6.169, 16.266], [-8.03, -8.754, 16.338], [-8.044, -3.485, 16.361], [-3.672, -0.914, 16.362], [-9.501, -6.162, 16.733], [-9.499, -11.348, 16.738], [-5.072, -8.757, 16.753], [-0.726, -0.905, 16.8], [-5.096, -3.496, 16.802], [-7.275, -12.622, 18.286], [-11.644, -10.002, 18.257], [-7.268, -7.38, 18.285], [-2.908, -4.767, 18.238], [-7.273, -2.13, 18.287], [-5.158, -11.377, 18.239], [-9.546, -8.751, 18.266], [-5.159, -6.128, 18.243], [-9.553, -3.516, 18.284], [-5.183, -0.878, 18.283], [-7.27, -10.13, 18.287], [-2.907, -7.505, 18.256], [-7.28, -4.888, 18.286], [-2.906, -2.27, 18.29], [-11.651, -12.742, 18.237], [-9.485, -11.379, 19.718], [-5.113, -8.758, 19.713], [-9.486, -6.136, 19.718], [-5.115, -3.524, 19.728], [-0.745, -0.881, 19.727], [-3.658, -0.884, 20.254], [-12.399, -11.375, 20.236], [-8.028, -8.753, 20.248], [-3.659, -6.131, 20.236], [-8.026, -3.511, 20.254], [-6.571, -11.376, 20.774], [-10.941, -8.756, 20.758], [-6.571, -6.135, 20.773], [-2.202, -3.518, 20.768], [-6.572, -0.883, 20.766], [-8.779, -12.626, 22.23], [-4.404, -10.006, 22.222], [-8.778, -7.386, 22.224], [-4.406, -4.766, 22.226], [-8.778, -2.141, 22.226], [-8.776, -10.122, 22.227], [-4.404, -7.502, 22.223], [-8.778, -4.882, 22.228], [-4.407, -2.258, 22.229], [-4.404, -12.742, 22.223], [-10.887, -11.372, 22.222], [-6.513, -8.754, 22.228], [-2.147, -6.133, 22.22], [-6.515, -3.51, 22.234], [-2.145, -0.887, 22.23], [-6.573, -11.378, 23.691], [-10.944, -8.754, 23.691], [-6.573, -6.137, 23.688], [-2.208, -3.514, 23.696], [-6.574, -0.888, 23.689], [-3.657, -0.89, 24.211], [-12.402, -11.376, 24.21], [-8.03, -8.752, 24.211], [-3.656, -6.134, 24.21], [-8.038, -3.512, 24.212], [-9.486, -11.378, 24.73], [-5.114, -8.76, 24.731], [-9.485, -6.138, 24.722], [-5.118, -3.517, 24.736], [-0.746, -0.894, 24.721], [-7.28, -12.633, 26.194], [-11.644, -10.0, 26.178], [-7.276, -7.393, 26.202], [-2.914, -4.768, 26.201], [-7.284, -2.141, 26.186], [-5.167, -11.377, 26.208], [-9.533, -8.747, 26.203], [-5.18, -6.14, 26.183], [-9.542, -3.512, 26.208], [-5.183, -0.888, 26.175], [-7.278, -10.136, 26.179], [-2.909, -7.492, 26.202], [-7.278, -4.9, 26.172], [-2.92, -2.262, 26.2], [-11.656, -12.742, 26.198], [-9.486, -11.388, 27.66], [-5.118, -8.756, 27.654], [-9.466, -6.127, 27.631], [-5.127, -3.524, 27.673], [-0.756, -0.884, 27.609], [-3.723, -0.877, 28.166], [-12.355, -11.335, 28.181], [-7.975, -8.801, 28.173], [-3.73, -6.122, 28.178], [-7.951, -3.572, 28.149], [-6.569, -11.382, 28.722], [-10.943, -8.742, 28.684], [-6.577, -6.139, 28.774], [-2.2, -3.509, 28.716], [-6.587, -0.889, 28.705]]}, "structure_relaxed_in_r2scan": {"lattice_angstrom": [[-8.74, 0.0, 0.0], [-4.37, -13.11, 0.0], [3.892, 4.651, 44.236]], "species": ["Zn", "Zn", "Zn", "Zn", "Zn", "Zn", "Zn", "Zn", "Zn", "Zn", "Zn", "Zn", "Zn", "Zn", "Zn", "Ti", "Ti", "Ti", "Ti", "Ti", "Zn", "Zn", "Al", "Zn", "Zn", "Zn", "Sb", "Ti", "Ti", "Ti", "Sb", "Sb", "Sb", "Sb", "Sb", "Sb", "Al", "Al", "Al", "Al", "Al", "Al", "Sb", "Sb", "Sb", "Sb", "Sb", "Sb", "Al", "Al", "Al", "Al", "Al", "Al", "Sb", "Sb", "Sb", "Sb", "Sb", "Sb", "Al", "Al", "Al", "Al", "Al", "Al", "Sb", "Sb", "Sb", "Sb", "Sb", "Sb", "Al", "Al", "Al", "Al", "Al", "Al", "Sb", "Sb", "Sb", "Sb", "Sb", "Sb", "Al", "Al", "Al", "Al", "Al", "Al", "Sb", "Sb", "Sb", "Sb", "Sb", "Sb", "Al", "Al", "Al", "Al", "Al", "Al", "Sb", "Sb", "Sb", "Sb", "Sb", "Sb", "Al", "Al", "Al", "Al", "Al", "Al", "Sb", "Sb", "Sb", "Sb", "Sb", "Sb", "Al", "Al", "Al", "Al", "Zn", "Zn", "Zn", "Zn", "Zn", "Zn", "Zn", "Zn", "Zn", "Zn", "Zn", "Zn", "Zn", "Zn", "Zn", "Ti", "Ti", "Ti", "Ti", "Ti", "Zn", "Zn", "Zn", "Zn", "Zn", "Ti", "Ti", "Ti", "Ti", "Ti", "Zn", "Zn", "Zn", "Zn", "Zn", "Zn", "Zn", "Zn", "Zn", "Zn", "Zn", "Zn", "Zn", "Zn", "Zn", "Ti", "Ti", "Ti", "Ti", "Ti", "Zn", "Zn", "Zn", "Zn", "Zn", "Ti", "Ti", "Ti", "Ti", "Ti", "Zn", "Zn", "Zn", "Zn", "Zn", "Zn", "Zn", "Zn", "Zn", "Zn", "Zn", "Zn", "Zn", "Zn", "Zn", "Ti", "Ti", "Ti", "Ti", "Ti", "Zn", "Zn", "Zn", "Zn", "Zn", "Ti", "Ti", "Ti", "Ti", "Ti", "Zn", "Zn", "Zn", "Zn", "Zn", "Zn", "Zn", "Zn", "Zn", "Zn", "Zn", "Zn", "Zn", "Zn", "Zn", "Ti", "Ti", "Ti", "Ti", "Ti", "Zn", "Zn", "Zn", "Zn", "Zn", "Ti", "Ti", "Ti", "Ti", "Ti"], "cartesian_positions_angstrom": [[-3.938, -6.806, -14.237], [-6.066, -10.763, -14.157], [-12.627, -12.063, -14.125], [-6.092, -5.556, -14.144], [-3.924, -4.261, -14.131], [-8.311, -1.685, -14.089], [-8.316, -6.908, -14.067], [-3.936, -1.567, -14.075], [-8.293, -12.137, -14.021], [-6.045, -0.28, -14.0], [-8.31, -9.43, -14.031], [-3.896, -9.485, -14.045], [-8.284, -4.19, -14.019], [-10.441, -8.161, -13.988], [-1.684, -2.936, -13.97], [-1.706, -0.28, -12.772], [-6.079, -8.194, -12.73], [-10.454, -5.439, -12.63], [-6.079, -3.004, -12.671], [-10.51, -10.838, -12.368], [-7.535, -0.676, -11.989], [-7.635, -5.681, -11.958], [-3.184, -7.721, -11.924], [-4.724, -5.55, -11.98], [-3.288, -2.869, -11.947], [-7.805, -10.788, -11.886], [-4.758, -10.955, -11.729], [-4.541, -0.322, -11.615], [-9.016, -8.225, -11.607], [-8.979, -3.053, -11.517], [-2.062, -0.694, -10.144], [-6.508, -3.933, -10.136], [-6.644, -8.417, -10.105], [-2.216, -4.663, -10.083], [-10.875, -12.564, -9.914], [-10.979, -9.225, -9.91], [-4.249, -0.084, -8.574], [-8.732, -4.248, -8.568], [-4.369, -4.357, -8.5], [-4.391, -13.078, -8.492], [-8.769, -8.679, -8.477], [-4.484, -8.757, -8.49], [-8.741, -6.467, -6.986], [-8.72, -2.144, -6.931], [-4.379, -6.557, -6.971], [-4.369, -2.189, -6.94], [-8.694, -10.951, -7.012], [-4.418, -10.916, -6.93], [-6.555, -10.925, -5.408], [-6.555, -6.555, -5.408], [-10.925, -10.925, -5.408], [-2.185, -6.555, -5.408], [-2.185, -2.185, -5.408], [-6.555, -2.185, -5.408], [-6.555, -8.74, -3.863], [-6.555, -4.37, -3.863], [-10.925, -8.74, -3.863], [-2.185, -4.37, -3.863], [-6.555, -13.11, -3.863], [-10.925, -13.11, -3.863], [0.0, 0.0, -2.318], [-4.37, -8.74, -2.318], [-4.37, 0.0, -2.318], [-8.74, -8.74, -2.318], [-8.74, -4.37, -2.318], [-4.37, -4.37, -2.318], [-4.37, -10.925, -0.772], [-4.37, -6.555, -0.772], [-8.74, -10.925, -0.772], [-8.74, -6.555, -0.772], [-8.74, -2.185, -0.772], [-4.37, -2.185, -0.772], [-6.555, -2.185, 0.772], [-10.925, -10.925, 0.772], [-2.185, -2.185, 0.772], [-6.555, -10.925, 0.772], [-6.555, -6.555, 0.772], [-10.925, -6.555, 0.772], [-10.925, -13.11, 2.318], [-10.925, -8.74, 2.318], [-6.555, -13.11, 2.318], [-6.555, -8.74, 2.318], [-6.555, -4.37, 2.318], [-2.185, -4.37, 2.318], [-4.37, -4.37, 3.863], [-4.37, 0.0, 3.863], [-8.74, -4.37, 3.863], [0.0, 0.0, 3.863], [-4.37, -8.74, 3.863], [-8.74, -8.74, 3.863], [-4.37, -2.185, 5.408], [-8.74, -10.925, 5.408], [-8.74, -2.185, 5.408], [-4.37, -10.925, 5.408], [-4.37, -6.555, 5.408], [-8.74, -6.555, 5.408], [-2.184, -6.553, 6.953], [-2.186, -2.172, 6.956], [-6.556, -6.611, 6.952], [-6.556, -2.203, 6.956], [-10.925, -10.932, 6.954], [-6.556, -10.874, 6.952], [-6.564, -4.428, 8.457], [-6.565, -13.058, 8.457], [-6.563, -0.014, 8.492], [-2.192, -4.362, 8.492], [-10.921, -8.743, 8.489], [-6.544, -8.743, 8.582], [-8.728, -13.087, 10.017], [-4.401, -4.437, 10.014], [-8.727, -4.403, 10.017], [-4.402, -13.054, 10.016], [-8.777, -8.745, 10.097], [-4.313, -8.744, 10.114], [-8.77, -2.157, 11.471], [-4.397, -2.224, 11.47], [-8.916, -10.961, 11.62], [-8.918, -6.53, 11.62], [-4.262, -10.937, 11.687], [-4.263, -6.553, 11.688], [-6.584, -1.274, 13.017], [-2.214, -3.118, 13.019], [-6.627, -6.24, 13.05], [-6.627, -11.263, 13.05], [-10.941, -11.462, 13.969], [-2.198, -6.047, 13.986], [-8.825, -7.434, 14.344], [-8.826, -10.072, 14.345], [-8.771, -2.192, 14.352], [-4.401, -2.201, 14.35], [-4.413, -10.017, 14.333], [-4.416, -7.487, 14.332], [-6.589, -8.753, 14.384], [-8.776, -4.854, 14.434], [-6.548, -3.618, 14.439], [-2.178, -0.773, 14.438], [-4.378, -4.749, 14.465], [-8.775, -12.65, 14.435], [-4.381, -12.754, 14.468], [-2.189, -3.463, 15.688], [-6.557, -0.927, 15.687], [-10.934, -8.749, 15.755], [-6.571, -11.385, 15.773], [-6.571, -6.117, 15.775], [-12.317, -11.325, 16.261], [-3.583, -6.18, 16.263], [-8.029, -8.754, 16.345], [-8.039, -3.493, 16.371], [-3.669, -0.904, 16.37], [-9.495, -6.178, 16.741], [-9.496, -11.337, 16.743], [-5.086, -8.758, 16.739], [-0.738, -0.915, 16.811], [-5.107, -3.486, 16.81], [-7.281, -12.612, 18.302], [-11.65, -10.006, 18.254], [-7.26, -7.385, 18.288], [-2.909, -4.774, 18.24], [-7.272, -2.131, 18.294], [-5.157, -11.384, 18.239], [-9.542, -8.755, 18.261], [-5.158, -6.126, 18.242], [-9.55, -3.525, 18.282], [-5.181, -0.873, 18.28], [-7.26, -10.126, 18.285], [-2.91, -7.504, 18.252], [-7.283, -4.899, 18.298], [-2.903, -2.268, 18.291], [-11.652, -12.736, 18.235], [-9.481, -11.375, 19.706], [-5.117, -8.753, 19.696], [-9.484, -6.132, 19.711], [-5.113, -3.533, 19.707], [-0.743, -0.866, 19.714], [-3.661, -0.888, 20.252], [-12.396, -11.37, 20.231], [-8.033, -8.755, 20.243], [-3.652, -6.141, 20.232], [-8.029, -3.512, 20.252], [-6.574, -11.368, 20.803], [-10.94, -8.758, 20.754], [-6.573, -6.139, 20.804], [-2.194, -3.511, 20.774], [-6.564, -0.886, 20.775], [-8.78, -12.629, 22.232], [-4.405, -10.008, 22.227], [-8.78, -7.391, 22.229], [-4.405, -4.769, 22.224], [-8.779, -2.144, 22.232], [-8.78, -10.118, 22.231], [-4.403, -7.502, 22.226], [-8.781, -4.881, 22.234], [-4.41, -2.257, 22.233], [-4.404, -12.744, 22.224], [-10.891, -11.373, 22.222], [-6.516, -8.754, 22.227], [-2.15, -6.134, 22.226], [-6.517, -3.511, 22.23], [-2.147, -0.889, 22.23], [-6.567, -11.374, 23.681], [-10.938, -8.752, 23.679], [-6.565, -6.139, 23.683], [-2.207, -3.513, 23.687], [-6.571, -0.886, 23.686], [-3.656, -0.891, 24.213], [-12.396, -11.378, 24.212], [-8.031, -8.751, 24.216], [-3.652, -6.133, 24.215], [-8.038, -3.51, 24.214], [-9.488, -11.371, 24.74], [-5.112, -8.761, 24.754], [-9.492, -6.132, 24.749], [-5.12, -3.515, 24.743], [-0.743, -0.892, 24.744], [-7.285, -12.632, 26.202], [-11.643, -10.002, 26.189], [-7.277, -7.396, 26.212], [-2.918, -4.766, 26.217], [-7.284, -2.137, 26.188], [-5.168, -11.382, 26.211], [-9.534, -8.756, 26.223], [-5.18, -6.141, 26.185], [-9.544, -3.512, 26.222], [-5.18, -0.887, 26.186], [-7.278, -10.136, 26.185], [-2.908, -7.497, 26.21], [-7.279, -4.893, 26.181], [-2.922, -2.264, 26.208], [-11.652, -12.738, 26.209], [-9.498, -11.382, 27.659], [-5.128, -8.75, 27.655], [-9.465, -6.128, 27.624], [-5.137, -3.519, 27.666], [-0.775, -0.896, 27.616], [-3.726, -0.88, 28.173], [-12.358, -11.341, 28.185], [-7.98, -8.796, 28.185], [-3.737, -6.138, 28.187], [-7.957, -3.564, 28.154], [-6.57, -11.388, 28.752], [-10.956, -8.718, 28.723], [-6.564, -6.139, 28.8], [-2.225, -3.507, 28.748], [-6.579, -0.904, 28.751]]}}], "notes_on_the_results": {"notes": ["the search could add or remove atoms at the chemical potentials given, as if from a reservoir, and the interface energy includes what that gained; had the two crystals been their only source, with pure elements left over, the same cells would give 0.86 J/m², or less if those elements reacted in turn"]}, "run_times": ["structure search with the learned potential PET-MAD (244 atoms): 1,425 s on 16 vCPUs (AMD EPYC).", "r²SCAN relaxation in our DFT code (244 atoms): 225 s on 60 vCPUs (Intel Xeon).", "r²SCAN single point in our DFT code (244 atoms): 566 s on 60 vCPUs (AMD EPYC)."]}